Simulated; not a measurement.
{"formula": "CaMoF6", "space_group": "C2/m", "property": "magnetic ordering temperature, exchange couplings and magnons", "method": {"name": "r²SCAN+U (U = 2.7 eV on Mo) fit to collinear orders' energies, with a classical Monte Carlo", "program": "The DFT code and UppASD 6.0.2", "known_error": "On oxides and fluorides with a U it was mostly too low, and came within a quarter of the measured ordering temperature for 7 of 9 in our first test but only 1 of 11 in a second, where it gave 0.1 to 2 times the measured one, and it was far too high for a ferromagnetic iodide."}, "notes": ["These values belong to the calculated collinear order, which may well not be the real one, and another order would have others.", "The couplings are from the energies of collinear orders, with the relaxed crystal held. 18 runs were made, in cells of up to 32 atoms. The k-meshes have 16 to 36 points.", "The magnons are from linear spin-wave theory without anisotropy.", "The Curie–Weiss temperature is much rougher than an ordering temperature, and can have the wrong sign where couplings compete.", "A coupling's neighbours are the number of such pairs that an atom of its first site has, on average.", "With the same couplings, quantum spins S would have mean-field and Curie–Weiss temperatures (S + 1)/S times as large as these classical ones.", "With a U the couplings and magnons may still be too strong. Classical spins order too low, which can hide that in the temperature.", "The remaining notes are on the crystal's structure and ground state.", "The gap in r²SCAN+U may be too narrow, but a U on Mo or W can also open a gap in a crystal that is really a metal.", "r²SCAN+U can choose the wrong magnetic order, or give one to a crystal that really has none."], "caution": "The crystal's structure or ground state is in some doubt; see the notes after the results.", "structure": {"cell": {"a": 10.122, "b": 5.947, "c": 5.811, "beta": 125.65}, "sites": [["Ca", "2a", 0, 0, 0], ["Mo", "2d", 0, 0.5, 0.5], ["F", "4i", 0.2636, 0, 0.3454], ["F", "8j", 0.0411, 0.2689, 0.7709]], "relaxed_in": "r²SCAN+U (U = 2.7 eV on Mo)", "starting_structure": "a calculated one from the Alexandria database"}, "values": {"neel_temperature_K": 0.88, "mean_field_temperature_K": 1.2, "curie_weiss_temperature_K": -1.2, "model_keeps_the_order": true, "magnon_bandwidth_meV": 0.35, "fastest_magnon_speed_km_per_s": 0.18, "slowest_magnon_speed_km_per_s": 0.13, "mean_spins_with_what_they_induce_μB": {"Mo": 2.0}, "chief_couplings": [{"pair": "Mo–Mo", "distance_Å": 5.82, "neighbours": 4, "spins": "opposed", "J_meV": -0.04}, {"pair": "Mo–Mo", "distance_Å": 5.82, "neighbours": 2, "spins": "parallel", "J_meV": 0.01}, {"pair": "Mo–Mo", "distance_Å": 5.87, "neighbours": 4, "spins": "opposed", "J_meV": -0.04}, {"pair": "Mo–Mo", "distance_Å": 5.95, "neighbours": 2, "spins": "parallel", "J_meV": 0.0}, {"pair": "Mo–Mo", "distance_Å": 8.23, "neighbours": 2, "spins": "parallel", "J_meV": -0.01}, {"pair": "Mo–Mo", "distance_Å": 8.31, "neighbours": 4, "spins": "parallel", "J_meV": 0.0}]}, "ground_state": {"method": "r²SCAN+U", "program": "dft", "energy_above_hull_meV_per_atom": 0, "magnetic_order": "antiferromagnetic", "kind_of_order_is_decided_in_this_method": false}, "notes_on_the_results": {"notes": ["They are fitted to E = −Σ J e·e over pairs of unit vectors, so a positive J favours parallel spins. There are 6 couplings, out to 8.3 Å, which take in those of longer bonds. The fit misses the energies by 0.00 meV per spin, where those energies span 0.31 meV per spin.", "All of one atom's couplings add up to: Mo +0.30 meV. In such a sum each counts as positive where it favours this order. In the model, parallel spins lie 0.31 meV per spin above this order, with the structure held.", "In the model this order is stable against every small turn, so no spiral, canting or other order lies lower.", "The remaining notes are on the crystal's structure and ground state.", "The crystal's relaxation moved far from the starting structure.", "The magnetic order is undecided, since the lowest states are too close to rank with confidence.", "The gap depends on the order: in r²SCAN+U and on the same k-points, another state, with a net moment of 2.0 μB per formula unit, has a gap that is 0.10 eV narrower."]}, "run_times": {"this_property": ["r²SCAN+U single point, 8 runs (16 atoms, spin-polarised): from 15 s (36 k-points) to 30 s (32 k-points) on 4 vCPUs (AMD EPYC), summing to 2.8 min.", "r²SCAN+U single point, 10 runs (spin-polarised): from 9 s (16 atoms, 36 k-points) to 18 s (32 atoms, 16 k-points) on 16 vCPUs (AMD EPYC), summing to 2.2 min.", "UppASD, classical Heisenberg Monte Carlo temperature scan with the model's ground state and spin waves (2 spins and 18 couplings per cell, supercells of some thousands of spins): 22 s on 16 vCPUs (AMD EPYC).", "Together these used 53 vCPU-minutes."]}}